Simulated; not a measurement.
{"formula": "SrPdZn2", "space_group": "Cmcm", "property": "electric field gradients and quadrupole couplings", "method": {"name": "r²SCAN", "program": "our DFT code", "known_error": "In our tests on 74 crystals, 83 quadrupole couplings of various elements lay typically 10% from the measured ones, and within 25% four times in five, though small ones can be far off."}, "notes": ["The gradients are for atoms at rest. Vzz is the tensor's principal value of largest size. A coupling is the size of eQVzz/h, for the isotope's tabulated quadrupole moment Q (Stone, IAEA, INDC(NDS)-0833, 2021).", "The gradient at Pd is what is left of large parts that cancel. In our repeats of gradients over 0.3 × 10²¹ V/m² that passed our other checks, our DFT code's and VASP's sizes differed by over a quarter at 3 of 36 sites of Pd and 12 of 55 of Pt."], "caution": "Some of these results are doubtful; see the notes after them.", "structure": {"cell": {"a": 4.186, "b": 10.968, "c": 7.508}, "sites": [["Sr", "4c", 0, 0.0538, 0.25], ["Pd", "4c", 0, 0.7777, 0.25], ["Zn", "8f", 0, 0.3268, 0.0609]], "relaxed_in": "r²SCAN", "starting_structure": "a calculated one from the Alexandria database"}, "values": {"sites": {"Sr": {"Vzz_1e21_V_per_m2": 5.35, "asymmetry": 0.9, "isotope": "87Sr", "quadrupole_coupling_size_MHz": 39.4, "highest_NQR_line_MHz": 6.12}, "Pd": {"Vzz_1e21_V_per_m2": 7.0, "asymmetry": 0.42, "isotope": "105Pd", "quadrupole_coupling_size_MHz": 112, "highest_NQR_line_MHz": 32.4}, "Zn": {"Vzz_1e21_V_per_m2": 4.66, "asymmetry": 0.37, "Vzz_axis": "at 73° to its shortest bond (to Pd)", "isotope": "67Zn", "quadrupole_coupling_size_MHz": 13.7, "highest_NQR_line_MHz": 4.02}}}, "ground_state": {"method": "r²SCAN", "program": "our DFT code", "energy_above_hull_meV_per_atom": 13, "magnetic_order": "none"}, "notes_on_the_results": {"notes": ["At Sr and Pd, a coarser mesh of k-points may change the gradient by up to a quarter, or by 0.04 × 10²¹ V/m² where it is small.", "Where the asymmetry is near 1, Vzz's sign and axis say little."]}, "run_times": {"this_property": ["Our DFT code, r²SCAN single point with electric field gradients, 2 runs (8 atoms): 12 s (1,080 k-points) and 19 s (2,240 k-points) on 16 vCPUs (AMD EPYC)."]}}